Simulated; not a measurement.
{"formula": "Ga2GeO5", "space_group": "Cmcm", "property": "point defect", "of": {"defect": "Mg on Ga's site"}, "method": {"name": "HSE06 supercell at one k-point, with the atoms held where r²SCAN left them after a search in PBEsol, and corrected for its size", "program": "VASP 6.6.1, with our DFT code for the band gap and the permittivities, and pydefect 0.10.1 for the correction", "known_error": "Only two deep acceptors' levels were checked, which were 0.06 and 0.13 eV deeper than measured; it binds localised holes less deeply than our study in r²SCAN, by up to 2 eV in the widest gaps."}, "notes": ["Charges from +1 to −1 were calculated, in a supercell of 80 atoms whose images lie 9.6 Å apart. There, at one mean-value k-point, away from Γ, VASP relaxed nine defect structures with PBEsol, and then, with r²SCAN, the best at each charge that the defect held. A relaxation stops, often at its first step in the second functional, once it is predicted to gain under 4 meV more in the first or 8 meV in the second, and that gain is counted. One that runs out of steps may have up to 50 meV left. The size correction (after Kumagai and Oba) uses a static permittivity of 10 to 36 by axis.", "Only the nearest neighbours are listed, so longer bonds may be left out.", "The remaining notes are on the crystal's structure and ground state.", "The gap in r²SCAN is typically 20 to 30% too narrow, by our tests."], "caution": "Some of these results are doubtful; see the notes after them.", "structure": {"cell": {"a": 3.65, "b": 9.767, "c": 9.594}, "sites": [["Ga", "8f", 0, 0.133, 0.0678], ["Ge", "4c", 0, 0.8149, 0.25], ["O", "4c", 0, 0.2566, 0.25], ["O", "8f", 0, 0.0549, 0.6157], ["O", "8f", 0, 0.3112, 0.589]], "relaxed_in": "r²SCAN", "starting_structure": "a calculated one from the Alexandria database"}, "values": {"host_band_gap_eV": 4.55, "stable_charges": [0, -1], "further_charges_may_be_stable": true, "transition_levels": [{"charges": "0/-1", "above_valence_band_eV": 0.71, "below_conduction_band_eV": 3.84}]}, "ground_state": {"method": "r²SCAN", "program": "our DFT code", "energy_above_hull_meV_per_atom": 56, "magnetic_order": "none"}, "notes_on_the_results": {"notes": ["VASP then ran HSE06 on two of the defect's structures and on the perfect cell, with the atoms held. Those are the states that were stable in r²SCAN or might become so, and the hybrid hasn't tested any other charge. The valence-band top is the perfect cell's highest level, moved by r²SCAN's step from its k-point to the true top, and the gap of 4.5 eV is HSE06's by our DFT code.", "As the Fermi level rises through the gap, the defect's charge goes from 0 to −1. (0/−1) lies 0.71 eV above the valence-band top and 3.84 eV below the conduction-band bottom. No positive state was found to be stable in the gap (but no starting structure put a second hole into the first one's distortion).", "Counting from the valence-band top, the study from r²SCAN's energies, in the same gap, has (0/−1) at 1.39 eV. That study's energy at a charge of 0 isn't plain r²SCAN's, whose self-interaction tends to spread a carrier. The trapped hole's energy is taken from its orbital, as calculated in the same structure without that carrier.", "At a charge of −1, it has 6 O at 1.94 to 2.34 Å, where Ga had 6 O at 1.89 to 2.30 Å. At a charge of 0, with one unpaired electron and 84% of the atoms' spin on one O, it has 6 O at 1.93 to 2.34 Å, where Ga had 6 O at 1.89 to 2.30 Å.", "With self-interaction taken out, the study in r²SCAN traps a hole 1.39 eV from the valence-band top, at a charge of 0. Methods can differ by half an eV or more on such a carrier, even on one structure.", "HSE06 often makes so wide a gap too narrow, by a few tenths of an eV or, in the widest, by over 2 eV, so levels may lie further from one edge or both than is given, and one just inside the true gap may be missed."]}, "run_times": {"this_property": ["Our DFT code, r²SCAN single point (16 atoms, 81 k-points): 7 s on 4 vCPUs (AMD EPYC).", "Our DFT code, HSE06 single point with band energies (16 atoms, 30 k-points, bands at 3 k-points): 43 s on 16 vCPUs (AMD EPYC).", "Our DFT code, r²SCAN single point with band energies (16 atoms, 108 k-points, bands at 4 k-points): 9 s on 4 vCPUs (AMD EPYC).", "Our DFT code, r²SCAN DFPT Γ-point phonons, permittivity and Born charges with their ground state (16 atoms, 81 k-points, further k-points of its own for the field's response): 37 s on 16 vCPUs (AMD EPYC).", "pydefect, finite-size charge corrections, 18 runs: 3 to 4 s each on 4 vCPUs (AMD EPYC), summing to 64 s.", "Its runs, timed or not, include those on the perfect crystal, and the semilocal search for the defect's structures."]}}